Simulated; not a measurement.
{"formula": "Ca2Ni9O13", "space_group": "C2/m", "property": "relaxed structure and formation energy", "method": {"name": "r²SCAN+U (U = 2.4 eV on Ni)", "program": "dft", "known_error": "On oxides and halides with a U in our tests, it missed measured formation enthalpies by 0.03 eV per atom and volumes by 1% on average. Its competing phases and elements may have used any of our builds. Put on one zero, their energies agreed within 0.13 meV per atom in nine of ten, but about one magnetic run in fifty ended in another state."}, "notes": ["A learned potential took the relaxation's first steps, and DFT finished it. No distortion of lower symmetry was looked for, except any that an order of spins or orbitals brings, so the crystal may be unstable against one.", "The hull is built from a list of measured and predicted phases of these elements, in the same method. Most of those were relaxed by a learned potential and then loosely by DFT, which in a few left the potential's cell as it was.", "The energies of the metals with a U, and of O₂, F₂ and Cl₂, each have a shift that is fitted to measured formation enthalpies.", "The states at the Fermi level are averaged over about 0.1 eV.", "A label such as Ni1 counts that element's sites, in the structure's order.", "The formation energy is relative to fcc Ca, Ni's fitted energy and O₂'s fitted energy.", "r²SCAN+U can choose the wrong magnetic order, or give one to a crystal that really has none."], "caution": "Some of these results are doubtful; see the notes after them.", "values": {"formation_energy_eV_per_atom": -1.444, "energy_above_hull_meV_per_atom": 53, "band_gap_eV": 0.0, "states_at_fermi_level_per_eV_per_atom": 0.34, "unenhanced_sommerfeld_coefficient_mJ_per_K2_per_mol_of_atoms": 0.8, "density_g_per_cm3": 5.79, "volume_Å3_per_atom": 9.76, "magnetic_order": "ferrimagnetic", "kind_of_order_is_decided_in_this_method": true, "net_moment_μB_per_formula_unit": 10.0, "dimensions_of_bonding": 3, "is_polar": false, "nearest_neighbours_Å": {"Ni–O": 1.88, "Ca–O": 2.25}, "neighbours": {"Ca": "8 O (6 at 2.25 to 2.38 and 2 at 2.70 to 2.81 Å) [1 more O at 3.19 Å]", "Ni1": "6 O (2 at 2.04 and 4 at 2.10 Å) [NiO₆ octahedron]", "Ni2, Ni3, Ni4 and Ni5": "6 O at 1.88 to 2.20 Å [NiO₆ octahedron, uneven bonds, angles 83 to 98°]", "O1 and O6": "6 Ni at 2.01 to 2.20 Å", "O2 and O4": "3 Ni at 1.88 to 2.00 Å and 2 Ca at 2.37 to 2.38 Å", "O3 and O5": "5 Ni at 1.96 to 2.15 Å and 1 Ca at 2.70 to 2.81 Å", "O7": "2 Ni at 1.90 and 1.92 Å (133° apart) and 2 Ca at 2.25 Å"}, "shortest_distances_of_other_pairs_Å": {"Ni–Ni": 2.92, "Ca–Ni": 2.99, "Ca–Ca": 3.0}, "lowest_mixture_of_other_formulas": [{"formula": "Ni7O8", "space_group": "Fm-3m", "share_of_atoms": 0.703, "formation_energy_eV_per_atom": -1.166, "structure_is_from": "our own calculations"}, {"formula": "Ca3Ni2O6", "space_group": "R-3c", "share_of_atoms": 0.258, "formation_energy_eV_per_atom": -2.285, "structure_is_by_analogy": true}, {"formula": "CaO2", "space_group": "C2/c", "share_of_atoms": 0.039, "formation_energy_eV_per_atom": -2.259, "structure_is_from": "OQMD"}], "energy_above_that_mixture_meV_per_atom": 53}, "structure": {"cell": {"a": 9.73, "b": 3.001, "c": 16.265, "beta": 99.33}, "sites": [["Ca", "4i", 0.2769, 0, 0.2681], ["Ni", "2a", 0, 0, 0], ["Ni", "4i", 0.1486, 0, 0.5387], ["Ni", "4i", 0.2532, 0, 0.9218], ["Ni", "4i", 0.4445, 0, 0.621], ["Ni", "4i", 0.5012, 0, 0.8395], ["O", "2d", 0, 0.5, 0.5], ["O", "4i", 0.0816, 0, 0.6409], ["O", "4i", 0.1204, 0, 0.115], ["O", "4i", 0.1264, 0, 0.8201], ["O", "4i", 0.2053, 0, 0.4284], ["O", "4i", 0.3702, 0, 0.0359], ["O", "4i", 0.395, 0, 0.7292]], "relaxed_in": "r²SCAN+U (U = 2.4 eV on Ni)", "before_relaxation": {"source": "a calculated one from the Materials Project", "space_group": "C2/m", "cell": {"a": 9.848, "b": 3.013, "c": 16.552, "beta": 99.12}, "sites": [["Ca", "4i", 0.2834, 0, 0.2693], ["Ni", "2a", 0, 0, 0], ["Ni", "4i", 0.1475, 0, 0.5384], ["Ni", "4i", 0.2527, 0, 0.9217], ["Ni", "4i", 0.441, 0, 0.6201], ["Ni", "4i", 0.4984, 0, 0.8396], ["O", "2d", 0, 0.5, 0.5], ["O", "4i", 0.0804, 0, 0.64], ["O", "4i", 0.1196, 0, 0.1128], ["O", "4i", 0.1264, 0, 0.8205], ["O", "4i", 0.2064, 0, 0.4301], ["O", "4i", 0.3694, 0, 0.0345], ["O", "4i", 0.3901, 0, 0.7292]]}}, "notes_on_the_results": {"notes": ["Through its 8 O, Ca shares faces with 2 Ca, edges with 10 Ni, and corners with 6 Ni. Through its 6 O, each Ni shares edges with 0 to 3 Ca and 7 to 12 Ni, and corners with 0 to 2 Ca and 4 to 5 Ni (Ni–O–Ni 133 to 180°).", "No other structure of this formula was found to lie lower.", "Occupations of the d shells' natural orbitals, out of 1 for each spin, with U = 2.4 eV on Ni: Ni1, majority 1.00 × 3, 0.99 × 2 and minority 1.00, 0.99 × 2, 0.17, 0.15; Ni2, majority 1.00 × 3, 0.98, 0.85 and minority 1.00 × 3, 0.24, 0.15; Ni3, majority 1.00 × 3, 0.98, 0.89 and minority 1.00 × 3, 0.22, 0.16; Ni4, majority 1.00 × 2, 0.99, 0.97, 0.89 and minority 1.00 × 2, 0.99, 0.20, 0.17. Other sites are left out.", "The electrons with a U may settle in several states, and this is the lowest that a search found in this cell.", "The crystal comes out as a metal with its U, which suits insulators: a U favours moments, and an order of charges or orbitals that would open a gap can be missed."]}, "run_times": {"relaxation_and_ground_state": ["The learned potential PET-OMat, first guess at the structure, which DFT may not use (24 atoms): 15 s on 4 vCPUs (AMD EPYC).", "r²SCAN+U single point, 5 runs (24 atoms): from 16 s (24 k-points, spin-polarised, light settings) to 34 s (40 k-points, spin-polarised) on 4 vCPUs (AMD EPYC), summing to 1.9 min.", "r²SCAN+U single point, 59 runs (spin-polarised): from 14 s (24 atoms, 90 k-points, light settings) to 3.0 min (48 atoms, 216 k-points) on 16 vCPUs, summing to 42 min.", "r²SCAN+U search for the lowest filling of the orbitals, 2 runs (24 atoms, 15 k-points, spin-polarised, light settings): 20 to 60 s each on 4 vCPUs (AMD EPYC).", "r²SCAN+U relaxation, 6 runs (spin-polarised): from 56 s (24 atoms, 225 k-points, 6 steps) to 3.3 min (24 atoms, 192 k-points, 8 steps) on 16 vCPUs (AMD EPYC), summing to 13 min.", "r²SCAN+U single point with band energies, 2 runs (24 atoms, 432 k-points, spin-polarised): 57 s (bands at 13 k-points) and 5.0 min (bands at 287 k-points) on 16 vCPUs.", "Together these used 16 vCPU-hours."]}}